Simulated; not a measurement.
{"formula": "Cu3(SeO3)2I2", "space_group": "C2/m", "property": "refractive index and optical absorption", "method": {"name": "r²SCAN+rVV10 by independent particles, moved to HSE06's gap, without excitons, local fields, phonons or spin–orbit coupling", "program": "dft", "known_error": "We have no test on magnets, and in our tests on 54 other crystals with direct gaps over 1.2 eV, it missed the refractive index measured below the gap by 3% on average."}, "notes": ["Spin–orbit coupling, which is left out, narrows the band gap by an estimated 0.11 eV, and may move the onsets by as much.", "The onsets share the error of HSE06's gap. In our tests on nine magnetic oxides of copper, HSE06's gap was always wider than the measured one, by 1.4 eV on average.", "The remaining notes are on the crystal's structure and ground state.", "r²SCAN binds monovalent Cu in oxides too weakly against divalent Cu and the metal, by about 0.1 eV for each Cu atom in our test against measurement. So it makes Cu₂O unstable against CuO and Cu, though the real one is stable. r²SCAN binds monovalent Cu in halides too weakly against divalent Cu and the metal, by 0.3 to 0.5 eV for each Cu atom in our tests against measurement. So it makes the real CuCl, CuBr and CuI unstable, and halides with less Cu too stable.", "Without a U, the gap in r²SCAN+rVV10 of a compound with moments on an open d shell can be several times too narrow.", "With spin–orbit coupling a gap in r²SCAN+rVV10 is usually too narrow, so it needn't be nearer the real one than the gap without.", "r²SCAN+rVV10 can choose the wrong magnetic order, or give one to a crystal that really has none."], "caution": "Some of these results are doubtful; see the notes after them.", "structure": {"cell": {"a": 8.999, "b": 6.193, "c": 8.89, "beta": 103.23}, "sites": [["Cu", "2a", 0, 0, 0], ["Cu", "4i", 0.3912, 0, 0.1266], ["Se", "4i", 0.1869, 0, 0.7827], ["I", "4i", 0.2712, 0, 0.3611], ["O", "4i", 0.3658, 0, 0.8902], ["O", "8j", 0.0988, 0.1913, 0.8818]], "relaxed_in": "r²SCAN+rVV10", "starting_structure": "a calculated one, made by putting other elements into a structure from the Materials Project or the Crystallography Open Database and relaxing it with the learned potential PET-OMat"}, "values": {"refractive_index_at_long_wavelengths": 2.25, "electronic_permittivity": 5.08, "refractive_index_at_589_nm": 2.55, "refractive_index_at_589_nm_by_polarisation": {"at 40° from a": 1.98, "at 26° from c": 2.74, "along b": 2.84}, "birefringence_at_long_wavelengths": 0.53, "birefringence_at_589_nm": 0.858, "abbe_number": null, "onset_of_direct_absorption_at_1_per_μm_eV": 2.44, "onset_above_band_gap_eV": 0.31, "onset_of_direct_absorption_at_10_per_μm_eV": 2.53, "direct_absorption_at_589_nm_per_μm": 0, "efficiency_of_an_ideal_solar_cell_0.5_μm_thick_by_direct_absorption_percent": 12.1}, "ground_state": {"method": "r²SCAN+rVV10", "program": "dft", "energy_above_hull_meV_per_atom": 13, "magnetic_order": "antiferromagnetic"}, "notes_on_the_results": {"notes": ["Every transition is moved up by 1.53 eV, which makes the least direct gap 2.31 eV, as in HSE06. The band gap in HSE06 is 2.13 eV, and without phonons nothing is absorbed between the two.", "The transition across r²SCAN+rVV10's least direct gap is forbidden or nearly so: its Kane energy 2|p|²/m is under 0.01 eV. The first transition at that point whose mean Kane energy is 1 eV or more lies 2.94 eV higher.", "Some polarisation reaches 1 per μm at 2.43 eV, and at 2.60 eV all of them do, a spread of 0.17 eV. The first polarisation lies along b and the last at 37° from a, 90° apart.", "Up to 9 eV, the mean ε₂, smoothed by 0.1 eV, has peaks of 6.2 at 2.9 eV and 4.5 at 5.0 eV.", "The mean index rises by 0.6923 from 656 to 486 nm, for an Abbe number of 2.2, which doesn't count, since the crystal absorbs at or near those wavelengths.", "Sunlight (AM1.5G) offers 11.9 mA/cm² above the band gap of 2.13 eV, of which a film 500 nm thick on a mirror, with no reflection at its front, absorbs 7.2 by direct transitions. With only the radiative loss of a perfect absorber with that gap, a film's efficiency would be 12.1%. That is as uncertain as the absorption near the edge.", "The shift exceeds the gap that it corrects, so the strength of the absorption near the edge is uncertain. Where that absorption is strong, the index is uncertain too, even at long wavelengths. In a magnet one shift for all transitions is crude, and those within an ion's own shell, which colour many such crystals, are missing. Local fields would lower the index and the absorption most for light polarised perpendicular to its layers. In our tests on four layered semiconductors, that index less the one within the layers was 0.2 to 0.6 too high, so a large birefringence may be half the real one, and a small one many times too small or of the wrong sign. If p, d or f levels of I form a band edge, spin–orbit coupling mixes them, which can brighten a weak or forbidden transition, though not one that parity forbids, and can shrink the spread between polarisations.", "The remaining notes are on the crystal's structure and ground state.", "The ground state's band edges weren't searched for again with spin–orbit coupling, so its gap with that may be too wide."]}, "run_times": {"this_property": ["HSE06 single point with band energies (26 atoms, 18 k-points, bands at 6 k-points, spin-polarised): 68 s on 32 vCPUs (Intel Xeon).", "r²SCAN+rVV10 single point with independent-particle optics (26 atoms, 96 k-points, 48-point k-mesh for the optics, 254 bands, k·p interpolation between the k-points, spin-polarised): 3.5 min on 16 vCPUs (Intel Xeon).", "r²SCAN+rVV10 single point with independent-particle optics (26 atoms, 96 k-points, 1 k-point for the optics, 36 empty bands, spin-polarised): 1.7 min on 16 vCPUs (AMD EPYC).", "Together these used 2.0 vCPU-hours."]}}